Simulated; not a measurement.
{"formula": "MnAl", "space_group": "P4/mmm", "property": "surface energy and work function", "of": {"face": "(1 0 0)", "terminations": ["Mn, with Al at 1.39 Å beneath it as cut", "Al, with Mn at 1.39 Å beneath it as cut"]}, "method": {"name": "r²SCAN on a slab", "program": "dft", "known_error": "In our r²SCAN tests on four faces of Fe and Ni, work functions were 0.25 to 1.0 eV too low, and Fe's mean surface energy matched measurement; other magnets' are untested."}, "notes": ["The slab was started in the crystal's magnetic order, and no other was tried at the face.", "The surface stress is rough: in our test on one face of a metal, it went from 0.8 to 1.9 N/m with the mesh and the thickness.", "The moments are sizes, for each element's outermost atoms, however deep those lie. Each is within a sphere whose radius is about 0.4 of its atom's shortest bond, so a change in that bond at the face changes the value by that alone.", "The cut breaks 40.1 Mn–Al (2.66 Å), 10.0 Al–Al (2.79 Å) and 10.0 Mn–Mn (2.79 Å) bonds per nm², for the two new faces together.", "The slab's two sides differ, so its energy and stress are their means, and any pair of numbers is in the order of the terminations.", "The slab is bare and stoichiometric. A learned potential (PET-OMat) chose its cut and starting positions, from which r²SCAN relaxed it, with its middle held. A reconstruction may have been missed, and no other thickness was tried.", "The remaining notes are on the crystal's structure and ground state.", "r²SCAN can give a metal moments that are too large, or that the real one lacks, and can choose the wrong order.", "r²SCAN's large moments on Mn made several metals' volumes over 5% too large in our tests."], "structure": {"cell": {"a": 2.786, "c": 3.578}, "sites": [["Mn", "1a", 0, 0, 0], ["Al", "1d", 0.5, 0.5, 0.5]], "relaxed_in": "r²SCAN", "starting_structure": "a calculated one from the Materials Project", "slab": {"atoms": 16, "thickness_A": 11.1, "surface_cell": {"a": 2.79, "b": 7.16, "gamma": 90.0}}}, "values": {"mean_surface_energy_J_per_m2": 1.87, "work_function_eV": [3.9, 3.96], "mean_tensile_surface_stress_averaged_over_directions_N_per_m": 1.2, "outer_atoms_move_out_from_slab_middle_A": [{"Mn": 0.04}, {"Al": -0.03}], "moment_within_spheres_of_topmost_atoms_μB": [{"Mn": 3.9}, {"Mn": 3.32}], "their_moment_within_spheres_in_the_crystal_μB": [{"Mn": 3.16}, {"Mn": 3.16}]}, "ground_state": {"method": "r²SCAN", "program": "dft", "energy_above_hull_meV_per_atom": 0, "magnetic_order": "antiferromagnetic"}, "notes_on_the_results": {"notes": ["Another cut of this face gives 1.91 J/m²."]}, "run_times": {"this_property": ["The learned potential PET-OMat, screening and relaxations of candidate slabs, 3 runs (at most 96 atoms): from 24 s (1 face) to 90 s (12 faces) on 16 vCPUs, summing to 2.3 min.", "r²SCAN relaxation in a fixed cell, 4 runs (spin-polarised, cell with vacuum): from 16 s (8 atoms, 169 k-points, 3 steps) to 4.9 min (16 atoms, 78 k-points, 5 steps) on 16 vCPUs, summing to 7.7 min.", "r²SCAN single point, 3 runs (spin-polarised, cell with vacuum): from 41 s (20 atoms, 120 k-points) to 2.0 min (16 atoms, 160 k-points) on 16 vCPUs (AMD EPYC), summing to 3.5 min.", "r²SCAN single point, 4 runs (spin-polarised): from 17 s (4 atoms, 4,000 k-points) to 89 s (8 atoms, 400 k-points, cell with vacuum) on 4 vCPUs (AMD EPYC), summing to 3.1 min.", "Together these used 3.8 vCPU-hours.", "These runs were for 4 cuts of its faces together."]}}